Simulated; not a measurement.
{"formula": "MnC12N8H16Br2", "space_group": "C2/c", "property": "a calculation that gave no result", "of": {"calculation": "magnetocrystalline anisotropy", "settings": {"functional": "r2SCAN", "self-consistent": false}}, "method": {"name": "magnetocrystalline anisotropy, for the crystal as relaxed in r²SCAN+rVV10", "program": "dft"}, "notes": ["The remaining notes are on the crystal's structure and ground state.", "Without a U, the gap in r²SCAN+rVV10 of a compound with moments on an open d shell can be several times too narrow.", "r²SCAN+rVV10 can choose the wrong magnetic order, or give one to a crystal that really has none."], "caution": "The crystal's structure or ground state is in some doubt; see the notes after the results.", "structure": {"cell": {"a": 14.191, "b": 9.292, "c": 14.403, "beta": 119.65}, "sites": [["Mn", "4a", 0, 0, 0], ["C", "8f", 0.0463, 0.323, 0.4392], ["C", "8f", 0.0981, 0.3911, 0.3901], ["C", "8f", 0.1463, 0.2808, 0.364], ["C", "8f", 0.178, 0.445, 0.7082], ["C", "8f", 0.2289, 0.46, 0.1733], ["C", "8f", 0.2462, 0.081, 0.1845], ["N", "8f", 0.0613, 0.1807, 0.4433], ["N", "8f", 0.1222, 0.1581, 0.397], ["N", "8f", 0.1549, 0.0074, 0.1552], ["N", "8f", 0.1718, 0.0654, 0.7428], ["H", "8f", -0.0017, 0.3676, 0.4713], ["H", "8f", 0.0989, 0.5045, 0.3746], ["H", "8f", 0.0976, 0.4005, 0.6632], ["H", "8f", 0.1108, 0.1272, 0.7392], ["H", "8f", 0.1425, 0.0551, 0.3914], ["H", "8f", 0.1948, 0.2801, 0.3254], ["H", "8f", 0.2029, 0.4087, 0.097], ["H", "8f", 0.2471, 0.3527, 0.8735], ["Br", "8f", 0.081, 0.1902, 0.9128]], "relaxed_in": "r²SCAN+rVV10", "starting_structure": "a measured one from the Crystallography Open Database"}, "ground_state": {"method": "r²SCAN+rVV10", "program": "dft", "energy_above_hull_meV_per_atom": 218, "magnetic_order": "ferromagnetic", "kind_of_order_is_decided_in_this_method": false}, "notes_on_the_results": {"notes": ["The anisotropy is not settled, since second variation comes out unstable, and self-consistent runs alone aren't made for an order of so low a symmetry. The finest k-mesh has 15 points, with a smearing of 0.05 eV. An unstable response may be the method's fault, or the calculated collinear order may be no minimum.", "The remaining notes are on the crystal's structure and ground state.", "Its volume ends 6% smaller than in the measured structure from which it began. The calculation leaves out thermal and zero-point expansion.", "The magnetic order is undecided, since the lowest states are too close to rank with confidence. The spins lie 7.2 Å or more apart and hardly couple, so they would be paramagnetic at all but the lowest temperatures.", "The gap depends on the order: in r²SCAN+rVV10 and on the same k-points, another state, with opposed spins and no net moment, has a gap that is 0.08 eV wider."]}, "run_times": {"this_calculation": ["r²SCAN single point with force-theorem magnetic anisotropy, stopped by an error, 3 runs (78 atoms, 15 k-points, spin-polarised): 66 s to 3.4 min each on 16 vCPUs, summing to 6.0 min.", "r²SCAN single point (78 atoms, 15 k-points, spin-polarised): 85 s on 16 vCPUs (Intel Xeon).", "pymatgen, Ewald sums of magnetic dipoles: 1 s on 4 vCPUs (Intel Xeon).", "Together these used 2.0 vCPU-hours."]}}